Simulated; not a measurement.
{"formula": "BaCu2ZrS4", "space_group": "I222", "property": "effective masses", "method": {"name": "r²SCAN without spin–orbit coupling or phonons, as the bare bands' conductivity masses, averaged over each edge's carriers at 300 K", "program": "The DFT code and BoltzTraP2 26.3.1", "known_error": "In our tests against HSE06 with spin–orbit coupling, r²SCAN's mean masses were 8% off for the electrons of 12 semiconductors and 13% off for the holes of nine, which were mostly too light."}, "notes": ["A carrier's mass is the harmonic mean over directions.", "The distance to the next band is the least at one k-point, among the states within 0.1 eV of the edge.", "Coordinates of k are in the reciprocal axes of the conventional cell.", "The remaining notes are on the crystal's structure and ground state.", "r²SCAN puts Cu's and Ag's filled d levels too high, so such a compound's gap is typically 0.6 to 1.1 eV too narrow, and can close."], "structure": {"cell": {"a": 6.176, "b": 7.505, "c": 8.335}, "sites": [["Ba", "2a", 0, 0, 0], ["Cu", "4j", 0, 0.5, 0.1497], ["Zr", "2c", 0, 0, 0.5], ["S", "8k", 0.2252, 0.1794, 0.3236]], "relaxed_in": "r²SCAN", "starting_structure": "a calculated one from the Alexandria database"}, "values": {"electron_mass_mₑ": 0.88, "electron_masses_by_direction_mₑ": {"along a": 0.6, "along c": 1.0, "along b": 1.3}, "electron_density_of_states_mass_mₑ": 1.5, "effective_density_of_conduction_states_at_300_K_per_cm3": 4.7e+19, "conduction_bottom_at": "near k = (0.69, 0, 0)", "distance_to_the_next_conduction_band_eV": 0.22, "hole_mass_mₑ": 0.7, "hole_masses_by_direction_mₑ": {"along c": 0.51, "along b": 0.56, "along a": 1.7}, "hole_density_of_states_mass_mₑ": 0.77, "effective_density_of_valence_states_at_300_K_per_cm3": 1.7e+19, "valence_top_at": "zone-boundary point k = (0, 0, 1)", "distance_to_the_next_valence_band_eV": 1.16}, "ground_state": {"method": "r²SCAN", "program": "dft", "energy_above_hull_meV_per_atom": 93, "magnetic_order": "none"}, "run_times": {"this_property": ["r²SCAN single point with band energies (8 atoms, 45 k-points, bands at 54 k-points): 14 s on 4 vCPUs (AMD EPYC).", "r²SCAN single point with band energies, 4 runs (8 atoms, 45 k-points): from 13 s (bands at 259 k-points) to 20 s (bands at 320 k-points) on 16 vCPUs (AMD EPYC), summing to 70 s.", "BoltzTraP2, band interpolation and Boltzmann transport (8 atoms, 3 bands, 541 irreducible k-points): 7 s on 4 vCPUs (AMD EPYC).", "Together these used 20 vCPU-minutes."]}}